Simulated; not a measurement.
{"formula": "La5Mg8Sn8", "space_group": "C2/m", "property": "Mössbauer parameters", "of": {"nucleus": "119Sn"}, "method": {"name": "r²SCAN", "program": "dft", "known_error": "In our tests its isomer shifts missed 27 measured ones by 0.12 mm/s on average, and its splittings were typically a quarter off, and too large for tin(II)."}, "notes": ["The parameters are for atoms at rest. Velocities are for the γ ray of 23.87 keV. The splitting has the sign of eQVzz, for the excited level's tabulated quadrupole moment Q of −132 mb (Stone, IAEA, INDC(NDS)-0833, 2021). A site's number counts its element's sites in the structure's order.", "The isomer shift is against CaSnO₃ or SnO₂, from the density at the nucleus by a straight line that is fitted to the measured shifts of 27 sites. How well it ranks similar crystals hasn't been tested.", "Spin–orbit coupling is left out, which can move the gradients at and beside Sn. In our tests it moved some heavy elements' by next to nothing, and Bi's in Bi₂Se₃ by over half."], "values": {"sites": {"Sn1": {"isomer_shift_mm_per_s": 1.85, "quadrupole_splitting_mm_per_s": -1.35, "Vzz_1e21_V_per_m2": 15.8, "asymmetry": 0.45, "Vzz_axis": "towards a neighbouring Sn"}, "Sn2": {"isomer_shift_mm_per_s": 1.88, "quadrupole_splitting_mm_per_s": 0.48, "Vzz_1e21_V_per_m2": -5.46, "asymmetry": 0.66, "Vzz_axis": "along b"}, "Sn3": {"isomer_shift_mm_per_s": 1.78, "quadrupole_splitting_mm_per_s": 0.75, "Vzz_1e21_V_per_m2": -8.42, "asymmetry": 0.65, "Vzz_axis": "at 81° to its shortest bond (to Mg)"}, "Sn4": {"isomer_shift_mm_per_s": 1.87, "quadrupole_splitting_mm_per_s": -0.5, "Vzz_1e21_V_per_m2": 5.82, "asymmetry": 0.41, "Vzz_axis": "at 60° to its shortest bond (to Mg)"}}, "mean_isomer_shift_mm_per_s": 1.84}, "structure": {"cell": {"a": 17.597, "b": 4.818, "c": 14.045, "beta": 92.59}, "sites": [["La", "2a", 0, 0, 0], ["La", "4i", 0.3939, 0, 0.2497], ["La", "4i", 0.4036, 0, 0.5651], ["Mg", "4i", 0.0724, 0, 0.2522], ["Mg", "4i", 0.2007, 0, 0.5675], ["Mg", "4i", 0.2844, 0, 0.7692], ["Mg", "4i", 0.319, 0, 0.9935], ["Sn", "4i", 0.0389, 0, 0.5938], ["Sn", "4i", 0.1629, 0, 0.8931], ["Sn", "4i", 0.2243, 0, 0.3618], ["Sn", "4i", 0.4385, 0, 0.8496]], "relaxed_in": "r²SCAN", "starting_structure": "a guess, made by putting other elements into another crystal's structure, and relaxing or resizing it with learned potentials"}, "ground_state": {"method": "r²SCAN", "program": "dft", "energy_above_hull_meV_per_atom": 1, "magnetic_order": "none"}, "notes_on_the_results": {"notes": ["By Löwdin's projections, Sn1's valence shell holds 1.44 s and 3.33 p electrons, of which the p orbital along the axis of Vzz holds 0.92 electrons, and the two across it 1.20 each on average; Sn3's valence shell holds 1.58 s and 4.02 p electrons, of which the p orbital along the axis of Vzz holds 1.34 electrons, and the two across it 1.34 each on average; Sn4's valence shell holds 1.55 s and 3.93 p electrons, of which the p orbital along the axis of Vzz holds 1.25 electrons, and the two across it 1.34 each on average. These counts move charge from anions to cations, so they compare only between sites with like neighbours, and to about 0.03 electron. In our tests such counts followed large changes of a gradient, but not always those of about 10%. In a few test crystals an s electron was worth about +3.6 mm/s of shift, and a p electron −0.4."]}, "run_times": {"this_property": ["r²SCAN single point with electric field gradients, 2 runs (21 atoms): 26 s (160 k-points) and 49 s (405 k-points) on 16 vCPUs (AMD EPYC).", "r²SCAN single point (21 atoms, 160 k-points): 42 s on 16 vCPUs (AMD EPYC).", "Together these used 31 vCPU-minutes."]}}